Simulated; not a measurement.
{"formula": "Pt2B", "space_group": "Pnma", "property": "optical response and colour of a metal", "method": {"name": "r²SCAN", "program": "dft", "known_error": "In our tests on 21 metals, its reflectance near 633 nm missed the measured one by 4 percentage points in the median, but by 19 to 28 in copper, TiN and AuAl₂, and in an earlier test by 38 in VN."}, "notes": ["The spectrum is that of independent particles, without local fields or spin–orbit coupling. The free electrons' damping isn't calculated, but taken as 0.1 eV. The transitions between bands are smeared by 0.1 eV, and their lifetimes, which would smooth peaks and dips, are left out.", "A reflectance is a flat surface's at normal incidence, and the colour is that of its mirror reflection in daylight. They and ε are means over polarisations. The film is free-standing and has that mean ε, and the sunlight is AM1.5G. The sphere is far smaller than the wavelength, and a value for a range is a mean over photon energy.", "The lowest plasmon is taken as the first energy at which ε₁ rises through zero with an ε₂ under 2, or under 5 if that zero is sharp. The strongest peak of energy loss can lie far higher. Over 8 eV ε₁ often grazes zero, so the plasmon can be many eV wide, and another zero could have counted. Its energy hasn't been tested against measurement."], "caution": "The crystal's structure or ground state is in some doubt; see the notes after the results.", "structure": {"cell": {"a": 5.423, "b": 4.02, "c": 7.391}, "sites": [["Pt", "4c", 0.0255, 0.25, 0.1281], ["Pt", "4c", 0.4429, 0.25, 0.8845], ["B", "4c", 0.3176, 0.25, 0.6148]], "relaxed_in": "r²SCAN", "starting_structure": "a calculated one from the Alexandria database"}, "values": {"unscreened_plasma_energy_of_free_electrons_eV": 5.65, "least_unscreened_plasma_energy_over_polarisations_eV": 4.77, "polarisation_of_plasmon_and_onset": "along b", "lowest_plasmon_eV": 14.64, "interband_onset_eV": null, "reflectance_percent": {"450 nm": 48, "550 nm": 50, "633 nm": 50, "650 nm": 50}, "permittivity_at_633_nm": {"ε1": 2.1, "ε2": 18}, "interband_ε2": {"0.5 eV": 33, "0.75 eV": 27, "1 eV": 19, "1.25 eV": 15, "1.5 eV": 19, "2 eV": 17, "3 eV": 13, "5 eV": 9.5}, "colour_CIELAB": {"L*": 76, "a*": 0, "b*": 2, "C*": 2}, "sunlight_absorbed_by_an_opaque_piece_percent": 43, "daylight_through_a_10_nm_film_percent": 26, "width_of_hyperbolic_range_eV": 0.0, "absorption_of_a_small_sphere_in_water_um2_per_um3": {"400 to 700 nm": 15, "700 to 1350 nm": 6.6}, "mean_interband_ε2_from_800_to_2500_nm": 21}, "ground_state": {"method": "r²SCAN", "program": "dft", "energy_above_hull_meV_per_atom": 70, "magnetic_order": "none"}, "notes_on_the_results": {"notes": ["The free electrons' plasma energy is 5.65 eV (4.8 along a, 6.4 along b and 5.7 along c). The plasmon is given for light polarised along b, where the crystal conducts best. That polarisation's ε₁ first rises through zero at 1.90 eV, but with an ε₂ of 15 that is too damped to count as a plasmon. The lowest zero that is sharp, or has little loss, is the plasmon at 14.64 eV.", "Up to 8 eV, the mean ε₂ of the transitions between bands has a local peak of 20 at 1.6 eV. For light polarised along b, the ε₂ of the transitions between bands is already over 1 at 0.3 eV, the lowest energy that is looked at, so no onset is given. A clear window, in which it stays under 1 just above the plasmon, is looked for only where the plasmon lies under 5 eV.", "At 633 nm, by axis, ε is 6.4 + 16i along a, 0.64 + 16i along b and −0.82 + 21i along c. Depending on the polarisation, it reflects 45% along a, 49% along b and 55% along c, a contrast of 10 points.", "The absorption of a small sphere of it in water has no strong, clear peak between 0.5 and 5 eV, but rises to 43 μm² per μm³ by 5 eV. The sphere's plasmon needs ε₁ near −3.5 and a small ε₂.", "From 1.17 eV to 3.46 eV, ε₁ is negative for one polarisation and positive for another, and that is the widest of several such stretches. But to count as hyperbolic it has to be larger in size than ε₂ in both, and no such range is 0.05 eV wide. Within that stretch it comes nearest at 1.41 eV, where ε is 6.9 + 16i along a, −11 + 17i along b and 4.9 + 21i along c.", "The remaining notes are on the crystal's structure and ground state.", "The crystal lies 70 meV per atom above another structure of this formula, one built by analogy with a form of Pd₂B, in space group Pnnm."]}, "run_times": {"this_property": ["r²SCAN single point with independent-particle optics (12 atoms, 360 k-points, 180-point k-mesh for the optics, 171 bands, k·p interpolation between the k-points): 3.0 min on 4 vCPUs (Intel Xeon)."]}}